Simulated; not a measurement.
{"kind": "the pinning of a ferroelectric domain wall by a point defect", "material": "Hf₀.₅Zr₀.₅O₂ (ordered, in planes that alternate along c)", "phase": "the polar orthorhombic phase (Pca2₁), with its long axis a, its polar and spacer layers of oxygen stacked along b, and its polar axis c. Its non-polar parent is taken as the cubic fluorite", "condition": "on its own relaxed lattice", "wall": "180° wall on (010), with the tetragonal pattern reversed and the polar layers in register, which is locally Pbca", "domains": "B is A under the operation (a,b,−c) about a cation's site of the cubic fluorite. The tetragonal pattern is the oxygen columns' alternating shift along a.", "route": "As the wall moves, the threefold oxygens pass through the cations' plane, into the next tetrahedron along c. A layer that is half switched shears towards the monoclinic phase, and isn't counted as a form of this wall.", "defect": "In in place of Hf, with a charge of −1", "site": "at (0, 0, 0) of the non-polar parent's cell", "method": "Plane-wave PAW DFT at 0 K, with no applied field and no zero-point energy, in our DFT code, whose builds are named with the runs below. The main method is r²SCAN+rVV10, on whose forces the structures were relaxed. The periodic cell has 168 sites and two walls, and is 35 Å long. Its vectors are held at the clean cell's, midway through a step. The defect repeats every 7.3 Å along the wall, one to 53 Å², and every energy is for that area. A uniform background balances its charge, with no correction. Its images make a charged sheet, whose field can attract a wall that is more polarisable than a domain. One wall was put at 4 places, 5.0 Å apart. At each, the defect began on its own site, wherever the switching had carried that, and its diffusion wasn't searched. Deep in a domain the defect lies 11.3 Å or more from either wall. Each time DFT relaxed it, the learned potential PET-MAD then relaxed 11 shaken copies, and DFT tried the lowest other forms that it found, and those from the wall's other places, if any. PET-MAD also relaxed up to 8 starts each time with one nearby oxygen moved by about 1 Å. DFT tried up to three low forms from those, and any like forms from the other places, short of a hop, which lowered none of the structures. A wall's stated distance leaves out any slide or lean of under a fifth of a step. At its lowest place, the host's moves and any empty site count from a clean cell whose wall lies only about there, which can shift them by 0.1 Å or more. A climbing elastic band joins each place to the next. It began on the clean wall's path, and on another too where PET-MAD found a lower one from other orders of the moving rows. The values in r²SCAN, PBEsol, LDA and HSE06 are single points on the main method's structures, stretched to each one's own lattice, which tend to agree better than separate relaxations would. Our DFT code's energies are on a shifted 2×2×1 k-mesh, at a cutoff of 540 eV (510 in HSE06). Its search for lower electronic states was on for each of those points, which were closed shells, without spin.", "numerical_checks": "For 55 cases in AlN, GaN and ZnO, a cell of 1.5 or 2 times the area, with longer columns, changed 54 bindings by 0.012 eV on average (7% of their mean size, and 0.15 eV at most, though some under 0.04 eV rose by half or more), and one by 0.22 eV, or 46% (GaN's N vacancy with a charge of +3, which took another form in the wider cell). But the barrier through the defect, less the clean wall's, fell in 46 of the 47 that have one, on average by about 100% of its mean size, and in nine enough to change its sign. For three defects in PbTiO₃, at 2.25 times the area, those two changes were 27% and 87%. For six at HfO₂'s Pbca wall, at twice the area, they were 7% and 104%, and for a charged vacancy the second changed sign. At another of HfO₂'s (010) walls three bindings fell by 8 to 38%, most for a charged vacancy that had held the wall partway through a step. So barriers, and such bindings, hold only for the cell that is named. Other walls of fluorites, and the niobates, hadn't been compared so. In 16 cases VASP's bindings on the same structures differed by 4% on average. Three times as many shaken copies changed none of 15 defects in AlN, HfO₂ and PbTiO₃ by over 1 meV, but shakes can miss a lower form altogether. Only fluorites can have had such starts, and the method says if they did. ", "series": ["The 180° wall on (010), with the tetragonal pattern reversed and the polar layers in register, which is locally Pbca, moving so that the threefold oxygens pass through the cations' plane, into the next tetrahedron along c, in Hf₀.₅Zr₀.₅O₂ (ordered, in planes that alternate along c), on its own relaxed lattice, with a defect at (0, 0, 0) of the non-polar parent's cell, in a supercell of 168 sites, changing the defect", "The 180° wall on (010), with the tetragonal pattern reversed and the polar layers in register, which is locally Pbca, moving so that the threefold oxygens pass through the cations' plane, into the next tetrahedron along c, with In in place of a cation, with a charge of −1, at (0, 0, 0) of the non-polar parent's cell, in a supercell of 168 sites, changing the crystal"], "lab_check": "No measured wall energy, barrier or binding energy was found for HfO₂ or ZrO₂, so these values are unchecked. Of the first twelve 180° walls calculated in Hf₀.₅Zr₀.₅O₂, the main method's lowest is the one that is locally Pbca, which is the one that has been imaged (PMC8814215). That is a weak test, since earlier calculations agree. A preprint's line scans find more La at two of HfO₂'s walls than in the domains (arXiv:2603.15041), and our mark, set beforehand, was that La paired with a vacancy binds by over 0.05 eV at more than half of the walls. It does so at four of the six that were calculated, one of them by only 0.07 eV, and the other two give no binding, since the vacancy hops. That too is weak, as it tests only a sign, and our rule for telling a hop was settled after those runs.", "frame": "The wall lies in the xy plane, with the domain A above it and B below, and a step moves it upwards, so that B grows. From the non-polar parent, A's cations are shifted against its anions towards +x, and B's towards −x, and at a 90° wall both towards +z as well. A row is a line of atoms along x.", "meanings": "The binding energy is how far the lowest of the wall's places lies below the defect deep in the domain that it prefers. It's about zero or negative for a defect that repels the wall. The highest climb is the largest rise from any place to a later one as the wall passes, where steps beyond those calculated are taken to have the clean barrier.", "binding_energy_eV": {"r²SCAN+rVV10": 0.03, "r²SCAN": 0.032, "PBEsol": 0.03, "LDA": 0.027, "HSE06": 0.032}, "energy_deep_in_B_less_that_deep_in_A_eV": {"r²SCAN+rVV10": 0.0, "r²SCAN": 0.0, "PBEsol": 0.0, "LDA": 0.001, "HSE06": 0.001}, "clean_wall's_barrier_eV": {"r²SCAN+rVV10": 0.743, "r²SCAN": 0.774, "PBEsol": 0.729, "LDA": 0.766, "HSE06": 0.849}, "barrier_of_the_step_through_the_defect_upwards_and_downwards_eV": {"r²SCAN+rVV10": [0.874, 0.844], "r²SCAN": [0.918, 0.891], "PBEsol": [0.866, 0.836], "LDA": [0.893, 0.86], "HSE06": [0.997, 0.974]}, "highest_climb_to_pass_the_defect_upwards_and_downwards_eV": {"r²SCAN+rVV10": [0.874, 0.849], "r²SCAN": [0.918, 0.892], "PBEsol": [0.866, 0.841], "LDA": [0.893, 0.871], "HSE06": [0.997, 0.974]}, "agreement": "The methods agree on the sign of the defect's binding energy to the wall, and span 16% of the largest value. The methods agree on the sign of the barrier of the step through the defect, as the mean of its two directions, less the clean wall's, and span 19% of the largest value. The methods agree on the sign of the highest climb to pass the defect, in the harder direction, less the clean wall's barrier, and span 14% of the largest value.", "as_the_wall_passes": {"states": ["defect deep in A", "wall 8.8 Å below the defect", "top of band 1", "wall 3.8 Å below the defect", "top of band 2", "wall 1.2 Å above the defect", "top of band 3", "wall 6.3 Å above the defect", "defect deep in B"], "energies_eV": {"r²SCAN+rVV10": [0.0, -0.003, 0.733, -0.03, 0.844, 0.001, 0.779, -0.005, 0.0], "r²SCAN": [0.0, -0.003, 0.765, -0.032, 0.886, -0.005, 0.809, -0.006, 0.0], "PBEsol": [0.0, -0.003, 0.722, -0.03, 0.836, 0.0, 0.767, -0.005, 0.0], "LDA": [0.0, -0.002, 0.759, -0.027, 0.866, 0.006, 0.806, -0.004, 0.001], "HSE06": [0.0, -0.003, 0.844, -0.032, 0.964, -0.01, 0.884, -0.005, 0.001]}}, "in_r²SCAN+rVV10": {"clean_wall_energy_mJ_per_m2": -31, "single_domain": {"lattice_Å": {"a": 5.251, "b": 5.039, "c": 5.063}, "change_of_polarisation_as_the_wall_passes_by_Berry_phases_µC_per_cm2": 134.4}, "deep_in_A": {"In in place of Hf": {"distances_to_the_nearest_counter_ions_Å": [2.09, 2.15, 2.18, 2.22, 2.26, 2.28, 2.35, 3.27], "Bader_charge": 2.03}, "furthest_move_of_a_host_atom": "O, by 0.12 Å"}, "deep_in_B": {"In in place of Hf": {"distances_to_the_nearest_counter_ions_Å": [2.09, 2.15, 2.18, 2.22, 2.26, 2.28, 2.35, 3.27], "Bader_charge": 2.03}, "furthest_move_of_a_host_atom": "O, by 0.12 Å"}, "at_the_lowest_of_the_wall's_places": {"In in place of Hf": {"distances_to_the_nearest_counter_ions_Å": [2.09, 2.15, 2.18, 2.24, 2.27, 2.28, 2.34, 3.31], "Bader_charge": 2.03}, "furthest_move_of_a_host_atom": "O, by 0.14 Å"}}, "from_the_last_filled_level_to_the_first_empty_one_on_the_k-mesh_deep_in_A_deep_in_B_and_at_the_lowest_place_eV": {"about": "The charged sheet bends the bands across this cell, which can narrow these by 1 eV or more, and in a squat cell its images can widen them. So they're neither the crystal's gap nor a lone defect's level.", "r²SCAN+rVV10": [4.18, 4.18, 4.23], "HSE06": [5.24, 5.24, 5.29], "with_the_walls_and_no_defect": {"r²SCAN+rVV10": 4.6, "HSE06": 5.72}}, "structure_in_r²SCAN+rVV10": {"about": "The atoms within 3.9 Å of the defect at the lowest of the wall's places, in Å from it.", "atoms": ["In 0.000 0.000 0.000", "O 0.717 -0.868 -1.764", "O -1.219 -1.450 1.016", "O 0.725 1.811 -0.963", "O -1.980 0.486 -0.922", "O 1.327 1.119 1.464", "O -1.248 1.240 1.446", "O 1.339 -1.605 1.062", "O -1.837 -2.145 -1.732", "Zr -2.497 2.290 0.044", "O 3.241 0.475 -0.919", "Zr -2.472 -0.337 2.350", "Zr 2.574 2.271 0.041", "Zr 2.566 -0.335 2.349", "Hf 0.055 2.625 2.348", "Hf 0.046 -2.630 2.357", "O 0.719 -0.883 3.391", "O 0.642 -3.454 -0.919", "Zr -2.500 -0.350 -2.652", "Zr 2.574 -0.354 -2.642", "Hf 0.038 -2.604 -2.654", "Hf 0.046 2.628 -2.655", "Zr -2.489 -2.980 0.041"]}, "run_times": ["r²SCAN+rVV10 relaxation of the unit cell in our DFT code, with starts or steps proposed by the learned potential PET-MAD, and its Berry phases (12 atoms): 55 s on 8 vCPUs (AMD EPYC).", "r²SCAN+rVV10 relaxations and elastic bands of a clean wall in our DFT code, with starts or steps proposed by the learned potential PET-MAD (84 atoms): 2,424 s on 8 vCPUs (AMD EPYC).", "r²SCAN+rVV10 single points in our DFT code, with a search for lower electronic states (84 atoms): 437 s on 8 vCPUs (AMD EPYC).", "r²SCAN+rVV10 relaxations and elastic bands of the clean wall in the defect's cell, in our DFT code, with starts or steps proposed by the learned potential PET-MAD (168 atoms): 2,375 s on 16 vCPUs (AMD EPYC).", "r²SCAN+rVV10 relaxations of the defect with the wall at one place, in our DFT code, with starts or steps proposed by the learned potential PET-MAD, 6 runs (168 atoms): 179 to 287 s each on 16 vCPUs (AMD EPYC, Intel Xeon).", "r²SCAN+rVV10 relaxations in our DFT code, where the defect's forms at the wall's places differed, from each other's: 6 s on 16 vCPUs (AMD EPYC).", "a search by the learned potential PET-MAD for forms of the defect with one anion moved far, and r²SCAN+rVV10 relaxations in our DFT code of any low ones, 6 runs: 66 to 145 s each on 16 vCPUs (AMD EPYC, Intel Xeon).", "r²SCAN+rVV10 elastic bands of one step of the wall, in our DFT code, with starts or steps proposed by the learned potential PET-MAD, 3 runs (168 atoms): 1,113 to 1,441 s each on 16 vCPUs (AMD EPYC, Intel Xeon).", "r²SCAN+rVV10 single points in our DFT code, with a search for lower electronic states, 2 runs (168 atoms): 890 to 1,384 s each on 16 vCPUs (AMD EPYC, Intel Xeon).", "r²SCAN relaxation of the unit cell in our DFT code, with starts or steps proposed by the learned potential PET-MAD, and its Berry phases (12 atoms): 61 s on 8 vCPUs (AMD EPYC).", "r²SCAN single points in our DFT code, with a search for lower electronic states, 2 runs (168 atoms): 510 to 1,935 s each on 16 vCPUs (AMD EPYC, Intel Xeon).", "PBEsol relaxation of the unit cell in our DFT code, with starts or steps proposed by the learned potential PET-MAD, and its Berry phases (12 atoms): 62 s on 8 vCPUs (AMD EPYC).", "PBEsol single points in our DFT code, with a search for lower electronic states, 2 runs (168 atoms): 117 to 780 s each on 16 vCPUs (AMD EPYC, Intel Xeon).", "LDA relaxation of the unit cell in our DFT code, with starts or steps proposed by the learned potential PET-MAD, and its Berry phases (12 atoms): 55 s on 8 vCPUs (AMD EPYC).", "LDA single points in our DFT code, with a search for lower electronic states, 2 runs (168 atoms): 130 to 305 s each on 16 vCPUs (AMD EPYC).", "HSE06 relaxation of the unit cell in our DFT code, with starts or steps proposed by the learned potential PET-MAD (12 atoms): 60 s on 8 vCPUs (AMD EPYC).", "HSE06 single points in our DFT code, with a search for lower electronic states (168 atoms): 93 s on one H200.", "HSE06 single points in our DFT code, with a search for lower electronic states (168 atoms): 12,254 s on 16 vCPUs (Intel Xeon)."]}